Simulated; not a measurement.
{"formula": "LaGeF7", "space_group": "P2_1/c", "property": "refractive index and optical absorption", "method": {"name": "r²SCAN by independent particles, moved to HSE06's gap, without excitons, local fields, phonons or spin–orbit coupling", "program": "dft", "known_error": "In our tests on 54 crystals with direct gaps over 1.2 eV, it missed the refractive index measured below the gap by 3% on average, while Abbe numbers were about a quarter too high, and absorption near the edge was often only half the measured."}, "notes": ["r²SCAN misplaces the f levels of La, so the transitions from or to them are unreliable.", "The onsets rest on HSE06's gap, which is too narrow in such halides, and leave out excitons, which lower a real edge and so take back part of that error. In our tests on five, that gap lay from 1.5 eV under the measured edge of absorption to 0.3 above it.", "The remaining notes are on the crystal's structure and ground state.", "The gap of a halide in r²SCAN is typically 25 to 35% too narrow, by our tests."], "caution": "Some of these results are doubtful; see the notes after them.", "structure": {"cell": {"a": 9.117, "b": 5.436, "c": 12.211, "beta": 118.99}, "sites": [["La", "4e", 0.1902, 0.2388, 0.2618], ["Ge", "4e", 0.2772, 0.7438, 0.042], ["F", "4e", 0.0409, 0.63, 0.7234], ["F", "4e", 0.0519, 0.736, 0.9538], ["F", "4e", 0.2676, 0.5588, 0.1612], ["F", "4e", 0.2709, 0.0153, 0.1236], ["F", "4e", 0.2862, 0.0318, 0.4632], ["F", "4e", 0.289, 0.5699, 0.4249], ["F", "4e", 0.498, 0.2389, 0.3676]], "relaxed_in": "r²SCAN", "starting_structure": "a guess, made by putting other elements into another crystal's structure, and relaxing or resizing it with learned potentials"}, "values": {"refractive_index_at_long_wavelengths": 1.46, "electronic_permittivity": 2.13, "refractive_index_at_589_nm": 1.47, "refractive_index_at_589_nm_by_polarisation": {"perpendicular to the ab plane": 1.46, "along b": 1.46, "along a": 1.48}, "birefringence_at_long_wavelengths": 0.015, "birefringence_at_589_nm": 0.016, "abbe_number": 95, "onset_of_direct_absorption_at_1_per_μm_eV": 8.9, "onset_above_band_gap_eV": 0.02, "onset_of_direct_absorption_at_10_per_μm_eV": 9.04, "direct_absorption_at_589_nm_per_μm": 0, "efficiency_of_an_ideal_solar_cell_0.5_μm_thick_by_direct_absorption_percent": 0.0}, "ground_state": {"method": "r²SCAN", "program": "dft", "energy_above_hull_meV_per_atom": 0, "magnetic_order": "none"}, "notes_on_the_results": {"notes": ["Every transition is moved up by 1.63 eV, which makes the least direct gap 8.88 eV, as in HSE06. That is also its band gap.", "The transition across r²SCAN's least direct gap, at Γ, is weak: its Kane energy 2|p|²/m is 0.04 eV, as a mean over polarisations. That is summed over the 2 transitions within about 0.03 eV of the lowest. The first transition at that point whose mean Kane energy is 1 eV or more lies 1.12 eV higher.", "The polarisations' onsets lie close together: their spread, from where one reaches 1 per μm to where all do, is 0.06 eV.", "Up to 16 eV, the mean ε₂, smoothed by 0.1 eV, has peaks of 1.8 at 10.8 eV, 2.5 at 12.8 eV and 4.3 at 13.7 eV.", "Spin–orbit coupling, which is left out, narrows the band gap by 0.06 eV, and may move the onsets by as much."]}, "run_times": {"this_property": ["HSE06 single point with band energies (36 atoms, 12 k-points, bands at 7 k-points): 44 s on 16 vCPUs (AMD EPYC).", "r²SCAN single point with independent-particle optics (36 atoms, 36 k-points, 18-point k-mesh for the optics, 323 bands, k·p interpolation between the k-points): 70 s on 16 vCPUs (AMD EPYC).", "r²SCAN single point with independent-particle optics (36 atoms, 36 k-points, 1 k-point for the optics, 131 empty bands): 25 s on 16 vCPUs (AMD EPYC).", "Together these used 37 vCPU-minutes."]}}